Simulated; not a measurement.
{"formula": "AmTc2O8", "space_group": "P-3m1", "property": "electric field gradients and quadrupole couplings", "method": {"name": "r²SCAN+rVV10", "program": "dft", "known_error": "In our tests on 74 crystals, none a known magnet or with a U, 83 quadrupole couplings lay typically 10% from the measured ones, but small ones can be far off, and in four salts with nearly degenerate d orbitals Fe's Mössbauer splittings were mostly 1.6 to 3 times too large."}, "notes": ["The gradients are for atoms at rest. Vzz is the tensor's principal value of largest size. A coupling is the size of eQVzz/h, for the isotope's tabulated quadrupole moment Q (Stone, IAEA, INDC(NDS)-0833, 2021). A site's number counts its element's sites in the structure's order.", "Spin–orbit coupling is left out, which can move the gradients at and beside Am. In our tests it moved some heavy elements' by next to nothing, and Bi's in Bi₂Se₃ by over half.", "The gradients are those of the magnetic state, whose order, uneven filling of the orbitals or slight distortion can give a site a gradient or an asymmetry that the structure's symmetry forbids. Where it makes a site's atoms differ, the largest is given. An NQR line leaves out the hyperfine field of that order, which would split it.", "The remaining notes are on the crystal's structure and ground state.", "Nearly all the compounds of Am from which the hull is built are copies of like elements' compounds, so a missing competing phase is likelier than usual.", "A partly filled 5f shell has several states in r²SCAN, and a calculation can end in one that is up to 0.1 eV per atom above the lowest, with another gap and another ranking of the magnetic orders. In our tests against measurement, r²SCAN bound trivalent americium too weakly, by about 0.8 eV for each Am atom, and tetravalent by 0.4. So it can make americium divalent where it really isn't.", "The ground state's moments on americium are the spins alone, without the orbital moments that spin–orbit coupling brings. In trivalent americium, the usual kind, the orbital moment cancels the spin, so americium may really have no moment.", "r²SCAN puts the filled 5f levels of americium too high and the empty ones too low, which can close a gap, and then makes its magnetic order unreliable.", "Without a U, r²SCAN+rVV10 can turn an insulating oxide or halide with moments into a metal.", "r²SCAN+rVV10 can give a metal moments that are too large, or that the real one lacks, and can choose the wrong order."], "caution": "Some of these results are doubtful; see the notes after them.", "structure": {"cell": {"a": 6.319, "c": 4.891}, "sites": [["Am", "1a", 0, 0, 0], ["Tc", "2d", "1/3", "2/3", 0.3619], ["O", "2d", "1/3", "2/3", 0.7086], ["O", "6i", 0.1818, 0.8182, 0.2535]], "relaxed_in": "r²SCAN+rVV10", "starting_structure": "a guess, made by putting other elements into another crystal's structure, with its cell estimated from like compounds, by learned potentials and a fit to DFT's volumes"}, "values": {"sites": {"Am": {"Vzz_1e21_V_per_m2": null}, "Tc": {"Vzz_1e21_V_per_m2": 6.02, "asymmetry": 0.0, "isotope": "99Tc", "quadrupole_coupling_size_MHz": 18.8, "highest_NQR_line_MHz": 3.13}, "O1": {"Vzz_1e21_V_per_m2": 3.21, "asymmetry": 0.0, "Vzz_axis": "along c (towards a neighbouring Tc)", "isotope": "17O", "quadrupole_coupling_size_MHz": 1.99, "highest_NQR_line_MHz": 0.596}, "O2": {"Vzz_1e21_V_per_m2": 4.61, "asymmetry": 0.19, "Vzz_axis": "towards a neighbouring Tc", "isotope": "17O", "quadrupole_coupling_size_MHz": 2.85, "highest_NQR_line_MHz": 0.85}}}, "ground_state": {"method": "r²SCAN+rVV10", "program": "dft", "energy_above_hull_meV_per_atom": 16, "magnetic_order": "ferromagnetic"}, "notes_on_the_results": {"notes": ["In 10²¹ V/m², Vzz comes out as +20.4 (asymmetry 0.00) at Am. That isn't given as a value, since the f shell may be partly filled, and this calculation can't be relied on for which of its orbitals are filled.", "By Löwdin's projections, O1's p orbital along the axis of Vzz holds 1.46 electrons, and the two across it 1.59 each on average; O2's p orbital along the axis of Vzz holds 1.48 electrons, and the two across it 1.64 each on average. These counts move charge from anions to cations, so they compare only between sites with like neighbours, and to about 0.03 electron. In our tests an imbalance of under 0.2 electron followed the gradient poorly.", "At Tc, a coarser mesh of k-points may change the gradient by up to a quarter, or by 0.04 × 10²¹ V/m² where it is small.", "The remaining notes are on the crystal's structure and ground state.", "The crystal's relaxation began in space group P-3 with 11 atoms in the primitive cell, and ended within 0.03 Å of the higher symmetry of space group P-3m1.", "Spin–orbit coupling takes the ground state's density of states at the Fermi level from 0.18 to 0.23 per eV per atom."]}, "run_times": {"this_property": ["r²SCAN+rVV10 single point with electric field gradients, 2 runs (11 atoms, spin-polarised): 55 s (588 k-points) and 1.9 min (1,300 k-points) on 16 vCPUs (Intel Xeon).", "r²SCAN+rVV10 single point (11 atoms, 588 k-points, spin-polarised): 46 s on 16 vCPUs (Intel Xeon).", "Together these used 58 vCPU-minutes."]}}